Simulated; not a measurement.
{"formula": "Mn(NH3)2Br2", "space_group": "C2/m", "property": "magnetic ground state among collinear orders", "method": {"name": "r²SCAN+U+rVV10 (U = 1.7 eV on Mn)", "program": "dft", "known_error": "On oxides and halides with a U in our tests, it told rightly whether a magnet has a net moment or is an antiferromagnet in 158 of 184, missed measured ordered moments by 0.3 μB on average, and gave an order to 10 of 11 that really have none. Its competing phases and elements may have used any of our builds. Put on one zero, their energies agreed within 0.13 meV per atom in nine of ten, but about one magnetic run in fifty ended in another state."}, "notes": ["The moments are spins alone, and a site's is that within a sphere whose radius is about 0.4 of its atom's shortest bond.", "In our tests on oxides of divalent Mn or Ni, the gap in r²SCAN with a U was mostly too narrow, by up to 1.8 eV."], "caution": "Some of these results are doubtful; see the notes after them.", "structure": {"cell": {"a": 8.384, "b": 8.329, "c": 3.996, "beta": 90.6}, "sites": [["Mn", "2a", 0, 0, 0], ["N", "4i", 0.2597, 0, 0.0053], ["H", "4i", 0.3084, 0, 0.7732], ["H", "8j", 0.1935, 0.4023, 0.8746], ["Br", "4h", 0, 0.2289, 0.5]], "relaxed_in": "r²SCAN+U+rVV10 (U = 1.7 eV on Mn)", "starting_structure": "a guess, made by putting other elements into another crystal's structure, and relaxing or resizing it with learned potentials"}, "values": {"magnetic_order": "antiferromagnetic", "kind_of_order_is_decided_in_this_method": true, "net_moment_μB_per_formula_unit": 0.0, "site_moments_μB": {"Mn": [4.22, -4.22]}, "list_of_orders": [{"order": "the ground state's order (spins opposed in all of the Mn–Mn pairs at 3.99 Å and none at 5.91 Å)", "energy_meV_per_magnetic_atom": -5.2}, {"order": "spins opposed in all of the Mn–Mn pairs at 3.99 Å and half at 5.91 Å", "energy_meV_per_magnetic_atom": -4.4}, {"order": "spins opposed in all of the Mn–Mn pairs at 3.99 Å and all at 5.91 Å", "energy_meV_per_magnetic_atom": -3.5}, {"order": "spins opposed in none of the Mn–Mn pairs at 3.99 Å and all at 5.91 Å", "energy_meV_per_magnetic_atom": -1.8}, {"order": "parallel spins", "energy_meV_per_magnetic_atom": 0}]}, "ground_state": {"method": "r²SCAN+U+rVV10", "program": "dft", "energy_above_hull_meV_per_atom": 0}, "notes_on_the_results": {"notes": ["By their coarse meshes of k-points, the list's energies can be several meV off.", "Spins are opposed in all of the Mn–Mn pairs at 4.00 Å. The spins form alternating (001) layers, 4.0 Å apart.", "This is the lowest state found from six collinear starts. The list's distances and energies, per Mn, are from rougher runs with fewer k-points, on the structure relaxed from parallel spins. With the two compared states relaxed and with the full k-points, this state lies 5.3 meV per Mn below parallel spins. The list leaves out further states, from −1.1 up."]}}